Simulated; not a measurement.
{"series": "ZnO with 12 X on cation sites, in a cell of 48 formula units, as a film at +3% strain", "what_changes": "the element X", "about": "These values are gathered from the members' own records, and the series may have further members that aren't given here. A pair of members is compared in the methods that have both. The methods disagree on it if two put it in opposite orders, each by more than any stated margin, and it's otherwise too close to tell if one is within that margin. Signs are counted likewise. A percentage is null where the mean size is within the margin. Agreement between methods doesn't show that they're right.", "quantities": [{"quantity": "the wurtzite phase's gap, in eV", "methods_and_checks": ["DFT, from structures that the learned potential PET-MAD proposed. Each semilocal functional has its own relaxations, and any other method is a single point on those of r²SCAN+rVV10. A film is a bulk cell, strained from its own composition's stress-free wurtzite phase. The gap counts a defect's level. The nearest checks against measurements follow. The HSE06 gap, against AlScN, AlBN, AlYN and ZnMgO films: 12% off on 13 values (mark 10%); the changes are 39% off; 7 of 8 go the right way. This missed our marks."], "members": [{"member": "Be", "r²SCAN+rVV10": 2.07, "r²SCAN": 2.11, "PBEsol": 1.55, "LDA": 1.68, "HSE06": 3.38}, {"member": "Ca", "r²SCAN+rVV10": 1.86, "r²SCAN": 1.89, "PBEsol": 1.38, "LDA": 1.5, "HSE06": 3.09}, {"member": "Cd", "r²SCAN+rVV10": 0.82, "r²SCAN": 0.86, "PBEsol": 0.37, "LDA": 0.42, "HSE06": 2.04}], "agreement": {"margin": 0.03, "all methods": {"on_each_member's_sign": {"agree": 3, "disagree": 0}, "on_each_pair's_order": {"agree": 3, "disagree": 0}}, "r²SCAN against r²SCAN+rVV10": {"on_each_member's_sign": {"agree": 3, "disagree": 0}, "on_each_pair's_order": {"agree": 3, "disagree": 0}, "mean_difference": 0.0367, "mean_absolute_difference_as_percent_of_the_mean_size": 2.3, "mean_absolute_difference_in_changes_between_members_as_percent_of_their_mean_size": 0.8}, "PBEsol against r²SCAN+rVV10": {"on_each_member's_sign": {"agree": 3, "disagree": 0}, "on_each_pair's_order": {"agree": 3, "disagree": 0}, "mean_difference": -0.483, "mean_absolute_difference_as_percent_of_the_mean_size": 30.5, "mean_absolute_difference_in_changes_between_members_as_percent_of_their_mean_size": 5.6}, "LDA against r²SCAN+rVV10": {"on_each_member's_sign": {"agree": 3, "disagree": 0}, "on_each_pair's_order": {"agree": 3, "disagree": 0}, "mean_difference": -0.383, "mean_absolute_difference_as_percent_of_the_mean_size": 24.2, "mean_absolute_difference_in_changes_between_members_as_percent_of_their_mean_size": 3.2}, "HSE06 against r²SCAN+rVV10": {"on_each_member's_sign": {"agree": 3, "disagree": 0}, "on_each_pair's_order": {"agree": 3, "disagree": 0}, "mean_difference": 1.25, "mean_absolute_difference_as_percent_of_the_mean_size": 79.2, "mean_absolute_difference_in_changes_between_members_as_percent_of_their_mean_size": 7.2}}}, {"quantity": "the barrier to uniform reversal by the layered hexagonal structure, in meV per formula unit", "methods_and_checks": ["DFT, from structures that the learned potential PET-MAD proposed. Each semilocal functional has its own relaxations, and any other method is a single point on those of r²SCAN+rVV10. A film is a bulk cell, strained from its own composition's stress-free wurtzite phase. A barrier is its top over the starting state, so it leaves out the larger climb from any lower structure on the way. Barriers have no measured values. The nearest checks against measurements follow, for r²SCAN+rVV10. The steepest slope of a uniform reversal's energy against its polarisation, in stress-free cells, against alloy films' coercive fields: 4.0 times as large on 9 values (mark 50%). This missed our marks. In clamped AlScN it's 6 times. Films switch by nuclei and moving walls. That slope's relative changes, against those of coercive fields: the changes are 39% off; 12 of 14 go the right way. This met our marks."], "members": [{"member": "Be", "r²SCAN+rVV10": 156.7, "r²SCAN": 152.0, "PBEsol": 157.8, "LDA": 172.5, "HSE06": 166.8}, {"member": "Ca", "r²SCAN+rVV10": 62.7, "r²SCAN": 70.8, "PBEsol": 72.0, "LDA": 71.1, "HSE06": 91.6}, {"member": "Cd", "r²SCAN+rVV10": 97.9, "r²SCAN": 104.2, "PBEsol": 107.2, "LDA": 112.6, "HSE06": 135.7}], "agreement": {"margin": 2.0, "all methods": {"on_each_member's_sign": {"agree": 3, "disagree": 0}, "on_each_pair's_order": {"agree": 3, "disagree": 0}}, "r²SCAN against r²SCAN+rVV10": {"on_each_member's_sign": {"agree": 3, "disagree": 0}, "on_each_pair's_order": {"agree": 3, "disagree": 0}, "mean_difference": 3.23, "mean_absolute_difference_as_percent_of_the_mean_size": 6.0, "mean_absolute_difference_in_changes_between_members_as_percent_of_their_mean_size": 13.6}, "PBEsol against r²SCAN+rVV10": {"on_each_member's_sign": {"agree": 3, "disagree": 0}, "on_each_pair's_order": {"agree": 3, "disagree": 0}, "mean_difference": 6.57, "mean_absolute_difference_as_percent_of_the_mean_size": 6.2, "mean_absolute_difference_in_changes_between_members_as_percent_of_their_mean_size": 8.7}, "LDA against r²SCAN+rVV10": {"on_each_member's_sign": {"agree": 3, "disagree": 0}, "on_each_pair's_order": {"agree": 3, "disagree": 0}, "mean_difference": 13.0, "mean_absolute_difference_as_percent_of_the_mean_size": 12.3, "mean_absolute_difference_in_changes_between_members_as_percent_of_their_mean_size": 7.9}, "HSE06 against r²SCAN+rVV10": {"on_each_member's_sign": {"agree": 3, "disagree": 0}, "on_each_pair's_order": {"agree": 3, "disagree": 0}, "mean_difference": 25.6, "mean_absolute_difference_as_percent_of_the_mean_size": 24.2, "mean_absolute_difference_in_changes_between_members_as_percent_of_their_mean_size": 29.5}}}, {"quantity": "the barrier on the lowest free path found, in meV per formula unit", "methods_and_checks": ["DFT, from structures that the learned potential PET-MAD proposed. Each semilocal functional has its own relaxations, and any other method is a single point on those of r²SCAN+rVV10. A film is a bulk cell, strained from its own composition's stress-free wurtzite phase. A barrier is its top over the starting state, so it leaves out the larger climb from any lower structure on the way. On a free path the rows of atoms needn't reverse in step, so its barrier depends on the cell's size. The main method is r²SCAN+rVV10. The other methods have only the saddle that is highest in the main one. Barriers have no measured values. The nearest checks against measurements follow, for r²SCAN+rVV10. The steepest slope of a uniform reversal's energy against its polarisation, in stress-free cells, against alloy films' coercive fields: 4.0 times as large on 9 values (mark 50%). This missed our marks. In clamped AlScN it's 6 times. Films switch by nuclei and moving walls. That slope's relative changes, against those of coercive fields: the changes are 39% off; 12 of 14 go the right way. This met our marks."], "members": [{"member": "Be", "r²SCAN+rVV10": 44.9, "r²SCAN": 40.1, "PBEsol": 41.8, "LDA": 48.3, "HSE06": 35.9}, {"member": "Ca", "note": "Its own record lists a doubt. In PBEsol no saddle was found near the free path's top, so it has no value there.", "r²SCAN+rVV10": 28.8, "r²SCAN": 28.5, "LDA": 30.6, "HSE06": 31.6}, {"member": "Cd", "r²SCAN+rVV10": 43.0, "r²SCAN": 40.7, "PBEsol": 40.2, "LDA": 44.7, "HSE06": 43.8}], "agreement": {"margin": 2.0, "all methods": {"on_each_member's_sign": {"agree": 3, "disagree": 0}, "on_each_pair's_order": {"agree": 2, "disagree": 1}}, "r²SCAN against r²SCAN+rVV10": {"on_each_member's_sign": {"agree": 3, "disagree": 0}, "on_each_pair's_order": {"agree": 2, "disagree": 0, "too_close_to_tell": 1}, "mean_difference": -2.47, "mean_absolute_difference_as_percent_of_the_mean_size": 6.3, "mean_absolute_difference_in_changes_between_members_as_percent_of_their_mean_size": 28.0}, "LDA against r²SCAN+rVV10": {"on_each_member's_sign": {"agree": 3, "disagree": 0}, "on_each_pair's_order": {"agree": 2, "disagree": 0, "too_close_to_tell": 1}, "mean_difference": 2.3, "mean_absolute_difference_as_percent_of_the_mean_size": 5.9, "mean_absolute_difference_in_changes_between_members_as_percent_of_their_mean_size": 10.6}, "HSE06 against r²SCAN+rVV10": {"on_each_member's_sign": {"agree": 3, "disagree": 0}, "on_each_pair's_order": {"agree": 2, "disagree": 0, "too_close_to_tell": 1}, "mean_difference": -1.8, "mean_absolute_difference_as_percent_of_the_mean_size": 10.8, "mean_absolute_difference_in_changes_between_members_as_percent_of_their_mean_size": 73.3}, "PBEsol against r²SCAN+rVV10": {"on_each_member's_sign": {"agree": 2, "disagree": 0}, "on_each_pair's_order": {"agree": 0, "disagree": 0, "too_close_to_tell": 1}, "mean_difference": -2.95, "mean_absolute_difference_as_percent_of_the_mean_size": 6.7, "mean_absolute_difference_in_changes_between_members_as_percent_of_their_mean_size": null}}}, {"quantity": "the polarisation that reverses by the layered hexagonal structure, in μC/cm²", "methods_and_checks": ["DFT, from structures that the learned potential PET-MAD proposed. Each semilocal functional has its own relaxations, and any other method is a single point on those of r²SCAN+rVV10. A film is a bulk cell, strained from its own composition's stress-free wurtzite phase. The nearest checks against measurements follow, for r²SCAN+rVV10. The polarisation, against the remanent one of AlScN, AlBN, AlYN, AlGdN, GaScN and ZnMgO films: 7% off on 15 values (mark 10%); the changes are 37% off; 6 of 6 go the right way. This met our marks."], "members": [{"member": "Be", "r²SCAN+rVV10": 80.4, "r²SCAN": 80.5, "PBEsol": 81.2, "LDA": 83.1}, {"member": "Ca", "r²SCAN+rVV10": 53.6, "r²SCAN": 54.7, "PBEsol": 56.2, "LDA": 56.5}, {"member": "Cd", "r²SCAN+rVV10": 64.3, "r²SCAN": 64.7, "PBEsol": 66.1, "LDA": 67.6}], "agreement": {"margin": 0.3, "all methods": {"on_each_member's_sign": {"agree": 3, "disagree": 0}, "on_each_pair's_order": {"agree": 3, "disagree": 0}}, "r²SCAN against r²SCAN+rVV10": {"on_each_member's_sign": {"agree": 3, "disagree": 0}, "on_each_pair's_order": {"agree": 3, "disagree": 0}, "mean_difference": 0.533, "mean_absolute_difference_as_percent_of_the_mean_size": 0.8, "mean_absolute_difference_in_changes_between_members_as_percent_of_their_mean_size": 3.7}, "PBEsol against r²SCAN+rVV10": {"on_each_member's_sign": {"agree": 3, "disagree": 0}, "on_each_pair's_order": {"agree": 3, "disagree": 0}, "mean_difference": 1.73, "mean_absolute_difference_as_percent_of_the_mean_size": 2.6, "mean_absolute_difference_in_changes_between_members_as_percent_of_their_mean_size": 6.7}, "LDA against r²SCAN+rVV10": {"on_each_member's_sign": {"agree": 3, "disagree": 0}, "on_each_pair's_order": {"agree": 3, "disagree": 0}, "mean_difference": 2.97, "mean_absolute_difference_as_percent_of_the_mean_size": 4.5, "mean_absolute_difference_in_changes_between_members_as_percent_of_their_mean_size": 2.2}}}]}